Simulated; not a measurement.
{"formula": "La10Bi8O27", "space_group": "P1", "property": "Bader charges", "method": {"name": "r²SCAN, with Bader's analysis of the density", "program": "our DFT code", "known_error": "In our tests on over 100 crystals, our DFT code's and VASP's mean charges of an element differed by 0.01 e in the median, and by about 0.3 e at most, in perchlorates, where our DFT code's match a calculation with all the electrons."}, "notes": ["Sites are numbered by element in the order of the structure's list, and are given only where an element's atoms differ by 0.05 e or more.", "A Bader charge is not an oxidation state: in a salt it's usually smaller, and in an alloy it also counts how the atoms share the space.", "Our own script averages the atoms' charges, and gives any maximum of the density on a bond between two like atoms of a non-metal or metalloid to those atoms.", "The values leave out spin–orbit coupling.", "The remaining notes are on the crystal's structure and ground state.", "The gap in r²SCAN is typically 20 to 30% too narrow, by our tests.", "With spin–orbit coupling a gap in r²SCAN is usually too narrow, so it needn't be nearer the real one than the gap without."], "caution": "The crystal's structure or ground state is in some doubt; see the notes after the results.", "values": {"mean_charges_e": {"La": 2.17, "Bi": 1.73, "O": -1.32}, "charges_of_unlike_sites_e": {"Bi1": 1.76, "Bi2": 1.78, "Bi3": 1.67, "Bi4": 1.75, "Bi5": 1.77, "Bi6": 1.71, "Bi7": 1.67, "Bi8": 1.75, "O1": -1.37, "O2": -1.26, "O3": -1.32, "O4": -1.39, "O5": -1.31, "O6": -1.33, "O7": -1.3, "O8": -1.31, "O9": -1.29, "O10": -1.29, "O11": -1.31, "O12": -1.3, "O13": -1.34, "O14": -1.31, "O15": -1.38, "O16": -1.32, "O17": -1.37, "O18": -1.32, "O19": -1.32, "O20": -1.31, "O21": -1.3, "O22": -1.31, "O23": -1.31, "O24": -1.3, "O25": -1.3, "O26": -1.33, "O27": -1.32}, "mean_basin_volumes_Å3": {"La": 18.7, "Bi": 26.3, "O": 15.5}}, "structure": {"cell": {"a": 8.222, "b": 10.399, "c": 10.429, "alpha": 70.92, "beta": 78.59, "gamma": 78.57}, "sites": [["La", "1a", 0, 0, 0], ["La", "1a", 0.0014, 0.6818, 0.3094], ["La", "1a", 0.1707, 0.6763, 0.6381], ["La", "1a", 0.1753, 0.3406, 0.9488], ["La", "1a", 0.3389, 0.6752, 0.9698], ["La", "1a", 0.497, 0.7013, 0.3037], ["La", "1a", 0.5022, 0.0086, 0.9674], ["La", "1a", 0.6756, 0.6463, 0.6429], ["La", "1a", 0.6785, 0.3342, 0.9497], ["La", "1a", 0.8353, 0.6769, 0.9687], ["Bi", "1a", 0.0075, 0.3419, 0.6424], ["Bi", "1a", 0.1725, 0.0029, 0.3022], ["Bi", "1a", 0.3326, 0.3637, 0.2845], ["Bi", "1a", 0.3371, 0.9797, 0.6652], ["Bi", "1a", 0.4979, 0.3438, 0.6406], ["Bi", "1a", 0.6719, 0.0012, 0.3021], ["Bi", "1a", 0.8397, 0.3643, 0.2864], ["Bi", "1a", 0.8373, 0.9808, 0.6658], ["O", "1a", 0.0431, 0.7497, 0.075], ["O", "1a", 0.0712, 0.3894, 0.3207], ["O", "1a", 0.1142, 0.9199, 0.6191], ["O", "1a", 0.1307, 0.5862, 0.8797], ["O", "1a", 0.2032, 0.7845, 0.38], ["O", "1a", 0.2105, 0.0909, 0.081], ["O", "1a", 0.2249, 0.3947, 0.698], ["O", "1a", 0.2651, 0.9378, 0.8766], ["O", "1a", 0.3168, 0.5698, 0.2473], ["O", "1a", 0.3748, 0.3883, 0.0794], ["O", "1a", 0.41, 0.7677, 0.7074], ["O", "1a", 0.4487, 0.9499, 0.2537], ["O", "1a", 0.4641, 0.5655, 0.5521], ["O", "1a", 0.4678, 0.2662, 0.8583], ["O", "1a", 0.5419, 0.7694, 0.0549], ["O", "1a", 0.5602, 0.0284, 0.7241], ["O", "1a", 0.6341, 0.57, 0.893], ["O", "1a", 0.6997, 0.0894, 0.085], ["O", "1a", 0.7083, 0.7828, 0.3913], ["O", "1a", 0.7279, 0.3929, 0.6945], ["O", "1a", 0.7726, 0.5709, 0.2477], ["O", "1a", 0.8247, 0.9386, 0.8773], ["O", "1a", 0.8486, 0.7691, 0.7063], ["O", "1a", 0.8874, 0.385, 0.0819], ["O", "1a", 0.9471, 0.9462, 0.2503], ["O", "1a", 0.9696, 0.2532, 0.8624], ["O", "1a", 0.9745, 0.5599, 0.5581]], "relaxed_in": "r²SCAN", "starting_structure": "a calculated one from the Materials Project"}, "ground_state": {"method": "r²SCAN", "program": "our DFT code", "energy_above_hull_meV_per_atom": 3, "magnetic_order": "none"}, "notes_on_the_results": {"notes": ["The remaining notes are on the crystal's structure and ground state.", "The ground state's band edges weren't searched for again with spin–orbit coupling, so its gap with that may be too wide."]}, "run_times": {"this_property": ["Our DFT code, r²SCAN single point with Bader charges (45 atoms, 60 k-points): 83 s on 16 vCPUs (AMD EPYC)."]}}